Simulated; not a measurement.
{"formula": "EuNiGe", "space_group": "P2_1/c", "property": "band gap", "method": {"name": "HSE06, without phonons or spin–orbit coupling", "program": "dft", "known_error": "In our tests HSE06 closed several narrow gaps, of up to 0.3 eV, and an optical one of 0.75 eV. A zero can also be false where the real crystal has a lower symmetry."}, "notes": ["The remaining notes are on the crystal's structure and ground state.", "r²SCAN puts Eu's filled 4f levels too high, which narrows the gap of a compound of divalent Eu or closes it, and its volume can be 5% too small. It also binds trivalent Eu too weakly, by about 0.6 eV for each Eu atom beyond its usual error, in our test against measurement.", "r²SCAN can choose the wrong magnetic order in a metal."], "structure": {"cell": {"a": 6.101, "b": 6.156, "c": 7.513, "beta": 120.46}, "sites": [["Eu", "4e", 0.1975, 0.1394, 0.394], ["Ni", "4e", 0.3868, 0.5952, 0.3262], ["Ge", "4e", 0.2752, 0.6455, 0.5765]], "relaxed_in": "r²SCAN", "starting_structure": "a calculated one from the Materials Project"}, "values": {"band_gap_eV": 0.0}, "ground_state": {"method": "r²SCAN", "program": "dft", "energy_above_hull_meV_per_atom": 0, "band_gap_eV": 0.0, "magnetic_order": "ferromagnetic"}, "notes_on_the_results": {"notes": ["Neither spin has a gap at the Fermi level in HSE06."]}, "run_times": {"this_property": ["HSE06 single point with band energies, 2 runs (12 atoms, 60 k-points, bands at 16 k-points, spin-polarised): 17 min each on 16 vCPUs (AMD EPYC).", "PBEsol+U single point, 2 runs (12 atoms, 12 k-points, spin-polarised): 11 to 12 s each on 4 vCPUs (AMD EPYC).", "PBEsol+U search for the lowest filling of the orbitals (12 atoms, 12 k-points, spin-polarised, light settings): 49 s on 4 vCPUs (AMD EPYC).", "Together these used 9.0 vCPU-hours."]}}